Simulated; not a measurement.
{"material": "amorphous SiO₂/largely crystalline HfO₂ with an oxide layer of 75% B and 25% Sm", "family": "dipole layers between amorphous silica and largely crystalline hafnia", "design": {"dopant": "Sm", "codopant": "B", "share": 75}, "added_cations_1e14_per_cm2": {"B": 5.44, "Sm": 1.81}, "method": "Learned potentials made this structure. NEP89 quenched the two films, and PET-MAD relaxed them, and then, with every mass set to 25 u, melted the middle of the stack at 5000 K, held it at 3200 K for 4.5 ps, cooled it to 1400 K in 9 ps and then to 100 K, and relaxed it. r²SCAN in our DFT code at 500 eV (PAW, Γ point, dipole correction) then relaxed it for up to 12 steps, towards 0.12 eV/Å. Atoms tagged 0 stayed where the potentials put them, and those tagged 2 moved as one body. The undoped stacks' and crystalline oxides' values were calculated beforehand in our DFT code, with the same PAW files. A threshold shift is the vacuum step of a blank, which is the same stack with a layer of HfO₂, less this stack's. The learned potential is poor for open 4f shells, so it melted Y in place of Sm, and only the DFT relaxation tells the two apart. There Sm is trivalent, with its 4f electrons held in the core, so their levels are left out of the gap.", "check_against_measurements": "This method missed its check: for six elements, differences between mean shifts were 0.32 V off, where 0.25 was allowed and predicting no change gives 0.44. That supports a large change's direction, and not its size. The other quantities are unchecked. No measured shift was compared for B. No measured shift was compared for Sm.", "limits": "There is no silicon channel, gate metal or fixed charge, and the layer was put at the interface by hand. The potentials have no explicit long-range electrostatics. PET-MAD's energies favour large dipoles more than r²SCAN's do, so it probably exaggerates differences between layers. The slab's free faces can set its gap. The melt's height is fixed by an assumed volume for each oxide, which the added thickness mostly repeats.", "note": "This is one small glass. Its step scatters from glass to glass by 0.6 to 1.2 V, depending on the layer, so only the mean of many is a prediction. A state's shares are as our DFT code divides it among the atoms, and another division would give other shares.", "caution": "Some of these results are doubtful; see the notes after them.", "zero_of_the_shifts": "The blank only adds HfO₂ to HfO₂, which should shift nothing, yet its vacuum step lies 0.26 ± 0.05 V from that of the stack with no layer, for an unknown cause. So the zero of these shifts is unsure by about that much, and those from the blank were mostly more negative than the measured ones. This layer's mean shift is negative from the blank and positive from the stack with no layer, so the calculation doesn't show which way it moves a threshold.", "threshold_shift_of_all_cells_V": {"mean": -0.208, "standard_error": 0.078, "cells": 127, "mean_from_the_stack_with_no_layer": 0.052}, "r2SCAN": {"vacuum_step_hafnia_less_silica_eV": -1.974, "slab_gap_eV": 4.018, "highest_filled_state_shares": {"O": 0.95, "Si": 0.04, "Hf": 0.0, "B": 0.0, "Sm": 0.01}, "lowest_empty_state_shares": {"O": 0.39, "Si": 0.0, "Hf": 0.61, "B": 0.0, "Sm": 0.0}, "threshold_shift_V": 0.829, "largest_force_left_eV_per_angstrom": 0.512, "dopants": {"B": {"effective_coordination_number": 2.82, "oxygen_bond_angstrom": 1.352, "share_of_its_oxygens_on_Si": 0.24, "share_of_its_oxygens_on_Hf": 0.76}, "Sm": {"effective_coordination_number": 5.13, "oxygen_bond_angstrom": 2.303, "share_of_its_oxygens_on_Si": 0.55, "share_of_its_oxygens_on_Hf": 0.55}}, "Si_O_Si_bridges": 43, "oxygens_on_one_Si": 10, "O_O_bonds": 0}, "structure_from_the_learned_potentials": {"cell_angstrom": [10.5, 10.5, 29.0], "elements": "O O O O O O O O O Si O O Si Si O Si Si Si O O O O O O O Si O O O O O Si O O O O O O O O O O Si Si Si O Si O O O Si O O O Si Si O O Si Si Si O Si O Si Si O O Si O Si Si O Hf O O Hf Hf Hf O O Hf Hf O O O O Hf O O O O Hf Hf Hf Hf Hf O O O O Hf Hf O O O Hf O Hf O O O Hf Hf O O Hf O O Hf O Hf O O O Hf Hf O O O O O O Hf O O O O O O O O O O B O O O B O B O O B O O O Sm O B O O Sm B", "tags": "01101110110101000101001000100111001000011100110111111101000100000100111121112212122111121122111111222112222212221121222222121221111122122212111111111111111111111111", "positions_angstrom": [[2.528, 2.356, 7.855], [2.6, 8.196, 10.868], [7.898, 0.588, 12.739], [9.384, 2.866, 5.582], [10.231, 1.58, 12.44], [0.022, 4.172, 12.087], [6.229, 2.094, 15.32], [5.701, 1.542, 8.24], [4.16, 2.2, 10.295], [1.486, 7.496, 9.994], [9.777, 0.232, 5.852], [1.261, 6.006, 10.613], [1.121, 2.605, 8.629], [0.945, 2.672, 15.658], [4.651, 5.591, 5.313], [5.046, 5.304, 8.467], [5.757, 1.38, 6.628], [9.148, 9.012, 9.736], [10.267, 6.33, 7.668], [8.162, 3.103, 12.83], [6.161, 8.542, 7.97], [0.676, 4.146, 8.473], [5.205, 8.396, 17.931], [8.3, 8.687, 6.301], [2.06, 7.514, 8.453], [2.782, 2.344, 6.237], [3.179, 0.074, 11.313], [6.246, 7.569, 5.527], [6.214, 5.723, 7.435], [7.716, 8.18, 9.908], [10.482, 8.134, 10.048], [10.33, 5.576, 11.279], [2.756, 3.814, 5.549], [6.211, 10.37, 6.153], [6.861, 2.119, 10.583], [10.495, 1.789, 7.788], [9.468, 9.701, 8.307], [2.093, 6.323, 6.144], [4.251, 1.66, 6.015], [5.149, 9.048, 10.326], [1.501, 1.989, 10.089], [4.391, 8.512, 12.742], [6.706, 8.83, 6.473], [8.045, 3.649, 6.169], [3.868, 9.082, 11.359], [3.831, 2.56, 14.359], [3.29, 5.213, 6.131], [9.172, 10.307, 10.693], [10.109, 3.192, 14.621], [5.244, 6.595, 9.507], [2.835, 1.616, 10.991], [5.588, 4.013, 9.26], [5.708, 1.932, 12.821], [9.87, 6.658, 12.374], [1.117, 7.121, 7.182], [7.159, 1.946, 12.17], [1.428, 1.684, 5.588], [7.371, 4.934, 5.341], [9.78, 4.975, 8.434], [9.814, 3.052, 12.964], [6.162, 5.963, 5.83], [6.855, 2.518, 6.192], [9.676, 9.382, 6.736], [8.59, 4.231, 7.609], [10.389, 1.69, 6.156], [6.09, 8.033, 9.484], [3.717, 4.89, 7.662], [0.492, 8.458, 6.491], [5.078, 1.549, 14.262], [9.343, 5.277, 9.98], [5.58, 2.437, 9.591], [9.422, 0.177, 12.233], [3.498, 9.192, 23.687], [3.401, 4.463, 17.744], [10.35, 0.838, 19.69], [8.856, 9.062, 18.265], [1.75, 2.791, 23.257], [1.75, 8.04, 23.255], [10.461, 7.783, 13.907], [7.001, 6.751, 23.624], [1.128, 6.067, 14.572], [3.499, 5.376, 22.157], [5.25, 8.039, 23.256], [3.51, 0.438, 20.059], [2.218, 6.052, 17.777], [6.735, 2.984, 19.351], [8.803, 7.98, 14.959], [0.003, 0.126, 22.156], [3.534, 5.58, 20.025], [1.824, 0.293, 18.103], [10.497, 3.942, 23.681], [5.248, 9.506, 21.867], [1.812, 1.68, 19.543], [5.184, 1.754, 19.582], [5.205, 6.969, 19.512], [10.296, 10.297, 17.55], [7.249, 4.79, 18.329], [5.322, 5.559, 18.059], [0.0, 6.752, 23.623], [3.501, 1.502, 23.629], [1.75, 4.255, 21.865], [6.88, 9.596, 18.14], [3.608, 9.666, 18.264], [8.752, 9.51, 21.863], [1.752, 1.529, 21.675], [8.753, 6.781, 21.669], [8.75, 2.789, 23.25], [0.0, 9.193, 23.681], [8.483, 1.816, 19.561], [6.997, 3.94, 23.676], [5.246, 1.527, 21.669], [7.001, 1.5, 23.62], [8.875, 7.377, 19.516], [1.814, 6.831, 19.519], [5.25, 6.778, 21.672], [5.21, 0.472, 18.043], [5.248, 2.79, 23.25], [8.749, 4.258, 21.862], [8.755, 1.53, 21.667], [10.499, 5.375, 22.155], [1.752, 6.777, 21.672], [7.0, 0.124, 22.154], [0.989, 3.463, 19.166], [3.5, 3.943, 23.683], [8.23, 0.99, 17.777], [6.999, 5.375, 22.155], [3.5, 0.125, 22.161], [0.266, 8.062, 19.57], [3.582, 6.327, 15.144], [6.955, 8.2, 19.671], [3.344, 8.177, 19.588], [3.537, 2.847, 19.064], [1.752, 9.504, 21.863], [8.751, 8.042, 23.252], [6.966, 0.436, 20.016], [3.499, 6.75, 23.627], [10.5, 1.501, 23.627], [5.247, 4.257, 21.861], [3.089, 9.102, 16.389], [7.0, 9.191, 23.68], [9.147, 3.714, 18.971], [1.942, 3.639, 16.44], [10.492, 5.466, 19.94], [6.943, 5.683, 20.106], [1.86, 8.884, 15.79], [4.848, 3.46, 16.702], [9.094, 10.225, 15.702], [7.27, 3.657, 16.584], [2.678, 2.21, 13.737], [4.786, 0.054, 14.577], [10.388, 4.224, 19.313], [1.836, 8.59, 14.475], [0.728, 8.875, 16.549], [8.292, 9.077, 15.572], [10.144, 9.495, 12.982], [7.01, 9.128, 16.089], [8.519, 6.224, 17.983], [4.597, 8.48, 14.806], [1.658, 1.76, 14.527], [6.034, 3.149, 16.231], [2.531, 2.341, 12.4], [0.028, 1.754, 16.652], [8.464, 1.832, 15.706], [2.354, 6.193, 14.881]]}, "structure_after_r2SCAN": {"cell_angstrom": [10.5, 10.5, 29.0], "elements": "O O O O O O O O O Si O O Si Si O Si Si Si O O O O O O O Si O O O O O Si O O O O O O O O O O Si Si Si O Si O O O Si O O O Si Si O O Si Si Si O Si O Si Si O O Si O Si Si O Hf O O Hf Hf Hf O O Hf Hf O O O O Hf O O O O Hf Hf Hf Hf Hf O O O O Hf Hf O O O Hf O Hf O O O Hf Hf O O Hf O O Hf O Hf O O O Hf Hf O O O O O O Hf O O O O O O O O O O B O O O B O B O O B O O O Sm O B O O Sm B", "tags": "01101110110101000101001000100111001000011100110111111101000100000100111121112212122111121122111111222112222212221121222222121221111122122212111111111111111111111111", "positions_angstrom": [[2.528, 2.356, 7.855], [2.722, 7.998, 10.85], [7.605, 0.603, 12.758], [9.384, 2.866, 5.582], [9.887, 1.674, 12.376], [-0.276, 4.249, 12.054], [5.523, 2.169, 15.512], [5.701, 1.542, 8.24], [4.024, 2.218, 10.33], [1.484, 7.489, 10.009], [9.777, 0.232, 5.852], [1.101, 6.039, 10.661], [1.121, 2.605, 8.629], [0.43, 2.74, 15.618], [4.651, 5.591, 5.313], [5.046, 5.304, 8.467], [5.757, 1.38, 6.628], [9.146, 9.018, 9.735], [10.267, 6.33, 7.668], [7.811, 3.137, 12.882], [6.161, 8.542, 7.97], [0.676, 4.146, 8.473], [4.448, 8.828, 17.688], [8.3, 8.687, 6.301], [2.06, 7.514, 8.453], [2.782, 2.344, 6.237], [3.136, -0.061, 11.053], [6.246, 7.569, 5.527], [6.214, 5.723, 7.435], [7.768, 8.102, 9.859], [10.544, 8.258, 10.101], [10.125, 5.677, 11.261], [2.756, 3.814, 5.549], [6.211, 10.37, 6.153], [6.636, 2.079, 10.645], [10.495, 1.789, 7.788], [9.468, 9.701, 8.307], [2.093, 6.323, 6.144], [4.251, 1.66, 6.015], [5.244, 8.98, 10.394], [1.414, 1.929, 10.068], [4.297, 8.627, 12.805], [6.706, 8.83, 6.473], [8.045, 3.649, 6.169], [3.886, 9.011, 11.323], [3.344, 2.823, 14.28], [3.29, 5.213, 6.131], [8.978, 10.303, 10.701], [9.745, 3.335, 14.527], [5.272, 6.573, 9.513], [2.723, 1.478, 10.942], [5.518, 3.991, 9.263], [5.431, 1.972, 12.973], [9.576, 6.758, 12.32], [1.117, 7.121, 7.182], [6.836, 1.942, 12.222], [1.428, 1.684, 5.588], [7.371, 4.934, 5.341], [9.78, 4.975, 8.434], [9.478, 3.139, 12.893], [6.162, 5.963, 5.83], [6.855, 2.518, 6.192], [9.676, 9.382, 6.736], [8.59, 4.231, 7.609], [10.389, 1.69, 6.156], [6.139, 7.993, 9.475], [3.717, 4.89, 7.662], [0.492, 8.458, 6.491], [4.527, 1.718, 14.292], [9.232, 5.337, 9.922], [5.434, 2.421, 9.579], [9.138, 0.23, 12.23], [2.657, 9.729, 23.431], [2.661, 4.94, 17.576], [9.551, 1.172, 19.59], [7.978, 9.356, 17.991], [0.908, 3.328, 23.0], [0.908, 8.577, 22.998], [9.888, 7.862, 13.964], [6.16, 7.288, 23.367], [0.315, 6.068, 14.77], [2.657, 5.913, 21.9], [4.408, 8.576, 22.999], [2.711, 0.935, 19.813], [1.257, 6.309, 17.633], [6.002, 3.451, 19.322], [8.082, 8.182, 14.767], [-0.839, 0.663, 21.9], [2.741, 6.062, 19.758], [1.02, 0.541, 17.964], [9.656, 4.478, 23.424], [4.406, 10.043, 21.611], [0.956, 2.1, 19.303], [4.35, 2.315, 19.245], [4.414, 7.447, 19.274], [9.606, 10.359, 17.396], [6.351, 5.147, 18.092], [4.495, 6.052, 17.786], [-0.841, 7.289, 23.367], [2.659, 2.038, 23.373], [0.908, 4.792, 21.609], [6.096, 10.062, 17.962], [2.834, 10.121, 18.087], [7.91, 10.047, 21.607], [0.91, 2.066, 21.419], [7.911, 7.318, 21.413], [7.908, 3.326, 22.993], [-0.841, 9.73, 23.424], [7.723, 2.239, 19.312], [6.155, 4.477, 23.42], [4.404, 2.064, 21.413], [6.159, 2.037, 23.364], [8.008, 7.736, 19.22], [0.978, 7.289, 19.275], [4.408, 7.315, 21.415], [4.408, 0.895, 17.831], [4.406, 3.327, 22.994], [7.907, 4.795, 21.606], [7.913, 2.067, 21.411], [9.657, 5.912, 21.898], [0.91, 7.314, 21.415], [6.158, 0.661, 21.898], [0.024, 3.849, 19.135], [2.658, 4.48, 23.426], [7.479, 1.33, 17.578], [6.157, 5.912, 21.898], [2.658, 0.662, 21.904], [-0.511, 8.588, 19.005], [2.755, 5.96, 15.494], [6.144, 8.672, 19.488], [2.543, 8.607, 19.354], [2.626, 3.356, 18.973], [0.911, 10.041, 21.607], [7.909, 8.579, 22.995], [6.165, 0.902, 19.764], [2.658, 7.287, 23.37], [9.658, 2.038, 23.37], [4.405, 4.794, 21.604], [2.34, 9.353, 16.292], [6.158, 9.728, 23.424], [8.276, 4.196, 18.71], [1.348, 3.715, 16.474], [9.607, 5.982, 19.678], [6.13, 6.175, 19.837], [1.243, 8.961, 15.593], [4.414, 3.561, 17.164], [8.408, 10.396, 15.587], [6.656, 3.936, 16.403], [2.26, 2.194, 13.731], [3.986, 0.276, 14.526], [9.486, 4.691, 19.112], [1.426, 8.39, 14.394], [-0.016, 9.027, 16.125], [7.58, 9.28, 15.388], [9.855, 9.609, 13.068], [6.282, 9.393, 15.87], [7.583, 6.619, 17.699], [4.148, 8.656, 14.929], [1.238, 1.821, 14.558], [5.455, 3.268, 16.359], [2.257, 1.928, 12.414], [-0.602, 1.875, 16.54], [7.887, 2.07, 15.42], [1.53, 6.076, 15.145]]}, "notes_on_the_results": {"known_limit": "Where our DFT code holds a lanthanide's 4f shell in the core, it uses pslibrary's PAW files with an added f projector. That projector was set by agreement with VASP, so a repeat in VASP isn't wholly independent. "}, "run_times": ["melt and quench of 2 cells with the learned potential PET-MAD, 64 runs (164 atoms): 2,184 to 7,458 s each on 4 vCPUs (AMD EPYC, Intel Xeon).", "r²SCAN relaxation in our DFT code, 128 runs (164 atoms): 127 to 865 s each on 16 vCPUs (AMD EPYC, Intel Xeon).", "HSE06 single point in our DFT code, 4 runs (164 atoms): 640 to 742 s each on 16 vCPUs (AMD EPYC, Intel Xeon)."]}